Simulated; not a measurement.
{"formula": "RbLi2(NH2)3", "space_group": "Cmcm", "property": "Seebeck coefficient against doping and temperature", "of": {"carriers": "electrons"}, "method": {"name": "Boltzmann equation at a constant relaxation time, on r²SCAN's bands with spin–orbit coupling and without rVV10", "program": "The DFT code and BoltzTraP2 26.3.1", "known_error": "In our only tests with gaps over 1 eV in r²SCAN, on three oxides and TiCoSb, whose gaps reach 2.2 eV, it fell short of all 14 measured coefficients, typically by a third."}, "notes": ["BoltzTraP2 interpolated the bands from 143 k-points that symmetry leaves distinct, and misses further points near the edges by about 1 meV.", "Each mass is that of one parabolic band with as many electrons and the same conductivity or Seebeck coefficient.", "The values without an axis are for grains of all orientations side by side.", "While one sign of carrier conducts, the coefficient depends on how the relaxation time changes with energy, and not on its length. The second set of values has scattering in proportion to the density of states, which in doped crystals missed measurements by more, nearly always falling short, and sometimes had the wrong sign.", "The highest power factor is sought among the dopings of 10¹⁷ to 10²¹ per cm³ that give the coefficient the carriers' own sign, and leave the Fermi level within 0.5 eV of the gap.", "Doping only moves the Fermi level in the static crystal's bands, which is crude at 10²¹ per cm³. Phonon drag and polarons are left out, and whether the crystal can be so doped or so heated isn't calculated.", "The remaining notes are on the crystal's structure and ground state.", "The gap in r²SCAN+rVV10 is typically 20 to 30% too narrow, by our tests."], "caution": "Some of these results are doubtful; see the notes after them.", "structure": {"cell": {"a": 8.504, "b": 10.826, "c": 5.21}, "sites": [["Rb", "4c", 0, 0.2159, 0.25], ["Li", "8e", 0.3544, 0, 0], ["N", "4c", 0, 0.599, 0.25], ["N", "8g", 0.2249, 0.8979, 0.25], ["H", "8g", 0.0927, 0.6589, 0.25], ["H", "8g", 0.1144, 0.9348, 0.25], ["H", "8g", 0.202, 0.8056, 0.25]], "relaxed_in": "r²SCAN+rVV10", "starting_structure": "a calculated one from the Materials Project"}, "values": {"net_doping_per_cm3": [1e+18, 1e+19, 1e+20, 1e+21], "seebeck_coefficient_microvolt_per_K": {"300 K": [-401, -211, -68, null], "600 K": [-492, -296, -123, null], "900 K": [-546, -349, -166, null]}, "seebeck_coefficient_with_scattering_by_density_of_states_microvolt_per_K": {"300 K": [-351, -167, -42, null], "600 K": [-442, -248, -85, null], "900 K": [-494, -298, -120, null]}, "seebeck_coefficient_by_axis_microvolt_per_K": {"a": {"300 K": [-402, -211, -68, null], "600 K": [-493, -298, -125, null], "900 K": [-548, -351, -167, null]}, "b": {"300 K": [-401, -211, -68, null], "600 K": [-492, -297, -124, null], "900 K": [-547, -350, -166, null]}, "c": {"300 K": [-400, -210, -67, null], "600 K": [-490, -295, -122, null], "900 K": [-544, -347, -164, null]}}, "conductivity_over_relaxation_time_1e18_per_ohm_m_s": {"300 K": [0.057, 0.56, 5.3, null], "600 K": [0.055, 0.54, 5.2, null], "900 K": [0.053, 0.52, 5.1, null]}, "conductivity_over_relaxation_time_by_axis_1e18_per_ohm_m_s": {"a": {"300 K": [0.056, 0.55, 5.3, null], "600 K": [0.054, 0.54, 5.2, null], "900 K": [0.052, 0.52, 5.1, null]}, "b": {"300 K": [0.049, 0.49, 4.6, null], "600 K": [0.047, 0.47, 4.5, null], "900 K": [0.046, 0.45, 4.4, null]}, "c": {"300 K": [0.066, 0.65, 6.1, null], "600 K": [0.063, 0.62, 5.9, null], "900 K": [0.06, 0.6, 5.7, null]}}, "fermi_level_above_the_conduction_band_bottom_eV": {"300 K": [-0.06, 0.01, 0.15, null], "600 K": [-0.17, -0.04, 0.14, null], "900 K": [-0.3, -0.12, 0.11, null]}, "conductivity_mass_in_electron_masses": {"300 K": [0.5, 0.5, 0.53, null], "600 K": [0.52, 0.52, 0.54, null], "900 K": [0.54, 0.54, 0.56, null]}, "seebeck_mass_in_electron_masses": {"300 K": [0.49, 0.49, 0.5, null], "600 K": [0.49, 0.49, 0.5, null], "900 K": [0.5, 0.5, 0.51, null]}, "highest_power_factor_over_relaxation_time_1e10_W_per_m_K2_s": {"300 K": 2.9, "600 K": 8.0, "900 K": 14}, "doping_at_that_power_factor_per_cm3": {"300 K": 3e+19, "600 K": 8e+19, "900 K": 2e+20}, "seebeck_coefficient_at_that_power_factor_microvolt_per_K": {"300 K": -131, "600 K": -136, "900 K": -137}, "gap_of_these_bands_eV": 2.67}, "ground_state": {"method": "r²SCAN+rVV10", "program": "dft", "energy_above_hull_meV_per_atom": 10, "magnetic_order": "none"}, "notes_on_the_results": {"notes": ["The bands have a gap of 2.67 eV, against a gap of 2.67 eV without spin–orbit coupling.", "Within 0.3 eV of their bottom, the conduction bands have minima at Γ (one valley).", "A null Seebeck coefficient at one doping is where the Fermi level would lie over 0.5 eV beyond the gap, which wasn't calculated."]}, "run_times": {"this_property": ["r²SCAN single point (24 atoms, 48 k-points): 9 s on 4 vCPUs (AMD EPYC).", "r²SCAN single point (24 atoms, 180 k-points): 6 s on 16 vCPUs (AMD EPYC).", "r²SCAN single point with band energies (24 atoms, 48 k-points, bands at 67 k-points): 7 s on 16 vCPUs (AMD EPYC).", "r²SCAN single point with band energies (24 atoms, 48 k-points, bands at 4 k-points): 4 s on 4 vCPUs (AMD EPYC).", "r²SCAN+SOC single point with band energies, 3 runs (24 atoms, 48 k-points): from 13 s (bands at 39 k-points) to 31 s (bands at 96 k-points) on 16 vCPUs (Intel Xeon), summing to 62 s.", "BoltzTraP2, band interpolation and Boltzmann transport (24 atoms, 6 bands, 143 irreducible k-points): 4 s on 4 vCPUs (AMD EPYC).", "BoltzTraP2, band interpolation and search for valleys (24 atoms, 6 bands, 143 irreducible k-points): 2 s on 4 vCPUs (AMD EPYC).", "Together these used 21 vCPU-minutes."]}}